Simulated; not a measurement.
{"formula": "Sr2ZnF6", "space_group": "P2_1/c", "property": "band gap under pressure", "method": {"name": "r²SCAN, from cells of slightly less and more volume with the shape and atoms relaxed, at 0 K", "program": "dft", "known_error": "In our tests of r²SCAN on nine mostly stiff crystals without moments, the gap's dE/d ln V was on average 1.0 eV from the measured one and its dE/dP 7 meV per GPa, though a soft crystal's error per GPa can be many times that."}, "notes": ["The remaining notes are on the crystal's structure and ground state.", "The gap of a halide in r²SCAN is typically 25 to 35% too narrow, by our tests."], "values": {"gap_slope_with_pressure_meV_per_GPa": 63.2, "gap_slope_with_log_volume_eV": -2.47, "least_direct_gap_slope_with_log_volume_eV": -2.47, "hydrostatic_bulk_modulus_GPa": 39.1}, "structure": {"cell": {"a": 5.382, "b": 6.508, "c": 9, "beta": 122.34}, "sites": [["Sr", "4e", 0.281, 0.1032, 0.7403], ["Zn", "2a", 0, 0, 0], ["F", "4e", 0.128, 0.0445, 0.2481], ["F", "4e", 0.2017, 0.7148, 0.0631], ["F", "4e", 0.3653, 0.1487, 0.0508]], "relaxed_in": "r²SCAN", "starting_structure": "a calculated one from the Alexandria database"}, "ground_state": {"method": "r²SCAN", "program": "dft", "energy_above_hull_meV_per_atom": 50, "band_gap_eV": 6.12, "magnetic_order": "none"}, "notes_on_the_results": {"notes": ["With 2% less and more volume (steps of 0.02 in ln V), and the shape and atoms relaxed, the pressure changes by +0.81 and −0.75 GPa, which is a bulk modulus of 39.1 GPa. Each 1% of volume changes a by 0.77%, b by −0.02% and c by 0.44%, and the angles too.", "The r²SCAN gap changes by +50 meV when squeezed and by −49 meV when stretched, so dE/d ln V is −2.47 eV and dE/dP is 63.2 meV per GPa.", "The gap stays direct, so the least direct gap has nearly the same slope."]}, "run_times": {"this_property": ["r²SCAN relaxation in a fixed cell, 7 runs (18 atoms, 144 k-points): from 12 s (2 steps) to 32 s (4 steps) on 16 vCPUs, summing to 2.2 min.", "r²SCAN single point with band energies, 3 runs (18 atoms, 36 k-points, bands at 59 k-points): 10 to 13 s each on 16 vCPUs, summing to 35 s.", "Together these used 45 vCPU-minutes."]}}